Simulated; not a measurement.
{"material": "amorphous Ta₅₉La₄₁ oxide", "family": "amorphous high-κ oxides", "design": {"base": "Ta", "second": "La", "second_percent": 41, "third": null, "third_percent": 0, "fourth": null, "fourth_percent": 0, "nitrogen": 0}, "nominal_atomic_percent": {"La": 13.27, "O": 67.64, "Ta": 19.09}, "method": "One cell of this glass, which learned potentials quenched from the melt and DFT then relaxed. One cell's values scatter about the glass's. Springs kept the hot anions from pairing. So fast a quench leaves more disorder than a real glass has, and the composition may really crystallise or unmix. VASP then calculated the cells in r²SCAN+rVV10 at one k-point, without spin. A cell counts as relaxed if no force is over 0.15 eV/Å. A learned potential proposes how the ions follow a strain or a field, and directions in which it slides are pinned. That can leave one cell's modulus a fifth too high. The moduli are Voigt's averages, an upper bound. Neighbours are counted within 1.32 times the cation's usual distance to its three nearest anions, and their means are over the cations. The mean bond length averages each kind of bond's median. The formation energy is from the elements' crystals and molecules, whose runs had their own cutoff and k-meshes, with no correction. The electrons' responses are plain r²SCAN's. The spectrum is of independent electrons on a finer mesh, with the empty bands raised by HSE06's shift. Tauc's line is fitted where α is 30,000 to 200,000 per cm, and no gap is given where it ends well below the cells' lowest transitions. The index is at 633 nm, from ε∞ in a finite field, with that spectrum's dispersion.", "check_against_measurements": {"summary": "Against measurements on dense films and bulk glasses of oxides and oxynitrides, this method's mean error, and its root-mean-square error in a change, were: density 1% low and 5% (45 cases); Young's modulus 18% low and 21% (29 cases); index 1% high and 3% (34 cases); dielectric constant κ 3% low and 37% (76 cases); Tauc gap 13% low and 23% (31 cases, and 1 with no value). Over amorphous materials of all sorts, they were 1% high and 2% for 50 bond lengths, and 1% high and 13% for 53 coordination numbers. No formation energy or thermal conductivity was compared.", "properties": {"density": {"bar": "met", "least_change_taken_as_resolved": "12%"}, "Young's modulus": {"bar": "missed, with an error in a change of 21% (23% among films), against a bar of 11% and 64% for predicting no change", "least_change_taken_as_resolved": "26%"}, "refractive index": {"bar": "missed, with an error in a change of 4.1% among films, against a bar of 3.5% and 19% for predicting no change", "least_change_taken_as_resolved": "7%"}, "dielectric constant κ": {"bar": "missed, with an error in a change of 37% (45% among films), against a bar of 15% and 90% for predicting no change", "least_change_taken_as_resolved": "57%"}, "Tauc gap": {"bar": "missed, with an error in a change of 23%, against a bar of 9% and 39% for predicting no change", "least_change_taken_as_resolved": "26%"}, "mean bond length": {"bar": "missed, with an error in a change of 2.7% among films, against a bar of 2% and 22% for predicting no change", "least_change_taken_as_resolved": "4%"}, "mean coordination number": {"bar": "missed, with an error in a change of 13% (15% among films), against a bar of 10% and 69% for predicting no change", "least_change_taken_as_resolved": "17%"}}}, "known_limit": "In the comparison with measurements, five of nine films with much La or Zr had a calculated κ of 1.6 to 1.8 times the measured one, though two of LaLuO₃ had a third too little. So a rise in κ that comes from adding either may not be real.", "atoms_in_the_cell": {"La": 14, "O": 66, "Ta": 18}, "density_g_per_cm3": 7.414, "youngs_modulus_gpa": 86.186, "mean_coordination": 6.594, "mean_bond_length_angstrom": 2.243, "formation_energy_ev_per_atom": -3.421, "bulk_modulus_gpa": 89.269, "shear_modulus_gpa": 32.181, "failures": [], "structure_from_the_learned_potential": {"cubic_cell_side_angstrom": 11.294, "positions_angstrom": {"La": [[1.268, 6.575, 10.372], [9.834, 5.691, 7.67], [6.238, 7.634, 7.535], [3.13, 7.979, 5.245], [6.214, 0.495, 9.973], [9.121, 8.79, 5.139], [8.85, 1.313, 7.3], [6.733, 10.343, 2.433], [1.509, 11.124, 10.692], [3.362, 1.747, 7.702], [8.645, 3.857, 4.497], [7.093, 3.626, 1.147], [2.968, 0.227, 3.57], [3.525, 4.776, 3.262]], "O": [[11.004, 1.556, 10.559], [2.589, 8.898, 2.83], [3.589, 1.583, 10.115], [11.14, 1.5, 6.914], [8.746, 10.657, 3.65], [6.706, 2.325, 8.454], [6.067, 3.65, 5.484], [5.06, 9.201, 5.918], [2.237, 5.758, 5.575], [1.727, 11.234, 8.393], [10.459, 7.58, 9.484], [1.128, 5.881, 8.085], [8.539, 11.285, 9.255], [3.575, 6.887, 0.601], [8.545, 2.199, 11.058], [5.54, 1.588, 0.874], [8.108, 5.718, 2.882], [10.408, 10.113, 10.589], [7.542, 10.054, 6.561], [4.595, 6.922, 3.754], [8.523, 7.314, 0.637], [3.983, 6.711, 7.142], [9.419, 4.593, 0.721], [7.581, 8.649, 9.679], [1.368, 6.839, 3.477], [10.703, 10.657, 5.259], [3.228, 5.353, 9.501], [5.469, 6.932, 9.801], [5.287, 11.098, 7.987], [4.626, 1.28, 5.926], [1.445, 3.808, 4.147], [0.858, 1.288, 3.672], [7.234, 2.32, 3.206], [5.808, 4.773, 3.039], [2.587, 1.201, 1.275], [7.043, 6.39, 5.479], [4.38, 10.35, 1.997], [5.559, 0.031, 4.159], [5.744, 8.608, 0.831], [10.858, 4.168, 5.818], [10.168, 7.843, 2.948], [7.182, 8.248, 3.428], [6.298, 5.847, 0.567], [7.158, 1.206, 5.748], [3.48, 4.189, 0.959], [10.566, 10.017, 7.76], [1.865, 9.764, 5.888], [10.653, 6.792, 5.638], [7.707, 10.918, 0.404], [1.579, 8.803, 0.566], [10.523, 5.103, 3.255], [8.806, 7.917, 7.508], [0.599, 4.371, 10.815], [3.594, 9.876, 10.767], [8.334, 3.681, 6.739], [4.495, 4.013, 7.613], [9.787, 3.805, 9.054], [1.999, 3.481, 6.845], [0.256, 10.088, 2.757], [0.107, 6.771, 1.101], [10.036, 1.97, 4.557], [4.201, 2.4, 3.399], [10.008, 0.688, 1.638], [5.333, 3.754, 10.676], [7.058, 5.463, 8.186], [1.959, 1.042, 5.82]], "Ta": [[3.871, 2.304, 0.503], [5.79, 2.057, 4.445], [10.348, 3.385, 10.713], [6.453, 6.53, 3.74], [3.663, 8.911, 1.028], [0.764, 8.32, 2.296], [2.783, 5.199, 7.429], [0.665, 2.463, 5.306], [10.398, 0.278, 3.489], [0.423, 5.568, 4.686], [6.826, 7.544, 11.091], [9.466, 9.052, 8.988], [5.893, 10.897, 6.199], [4.532, 5.456, 10.854], [9.343, 0.376, 11.134], [6.461, 3.87, 7.436], [0.736, 10.945, 6.778], [9.665, 6.281, 1.839]]}}, "structure_relaxed_by_dft": {"cubic_cell_side_angstrom": 11.191, "positions_angstrom": {"La": [[1.235, 6.563, 10.245], [9.688, 5.663, 7.623], [6.151, 7.626, 7.517], [3.14, 7.936, 5.214], [6.141, 0.429, 9.894], [8.985, 8.7, 5.095], [8.777, 1.249, 7.158], [6.656, 10.321, 2.416], [1.572, 10.973, 10.596], [3.356, 1.756, 7.719], [8.535, 3.813, 4.453], [7.066, 3.541, 1.089], [2.832, 0.105, 3.538], [3.387, 4.881, 3.06]], "O": [[10.974, 1.49, 10.477], [2.585, 8.812, 2.8], [3.584, 1.463, 10.124], [11.094, 1.451, 6.922], [8.633, 10.587, 3.642], [6.622, 2.26, 8.359], [6.008, 3.69, 5.414], [5.11, 9.141, 5.803], [2.223, 5.746, 5.538], [1.83, 11.043, 8.292], [10.283, 7.463, 9.427], [1.08, 5.881, 7.992], [8.549, 11.076, 9.143], [3.54, 6.692, 0.739], [8.476, 2.132, 10.866], [5.567, 1.441, 0.892], [7.991, 5.636, 2.814], [10.358, 9.964, 10.554], [7.511, 10.127, 6.581], [4.544, 6.936, 3.67], [8.472, 7.223, 0.574], [3.951, 6.712, 7.12], [9.358, 4.51, 0.711], [7.422, 8.622, 9.574], [1.362, 6.795, 3.453], [10.568, 10.562, 5.257], [3.163, 5.293, 9.413], [5.324, 6.899, 9.752], [5.152, 11.011, 7.898], [4.618, 1.429, 5.909], [1.44, 3.824, 4.114], [0.834, 1.338, 3.666], [7.149, 2.308, 3.137], [5.679, 4.737, 2.974], [2.477, 1.075, 1.278], [6.996, 6.349, 5.45], [4.324, 10.283, 1.922], [5.379, 0.109, 4.11], [5.714, 8.442, 0.956], [10.755, 4.162, 5.823], [10.058, 7.799, 2.9], [7.152, 8.185, 3.4], [6.265, 5.723, 0.493], [7.088, 1.256, 5.589], [3.358, 4.07, 0.875], [10.599, 9.822, 7.718], [1.893, 9.768, 5.626], [10.525, 6.791, 5.599], [7.66, 10.728, 0.382], [1.605, 8.705, 0.536], [10.402, 5.061, 3.247], [8.663, 7.891, 7.432], [0.639, 4.342, 10.716], [3.667, 9.642, 10.595], [8.263, 3.667, 6.693], [4.452, 4.011, 7.555], [9.768, 3.738, 8.929], [1.964, 3.466, 6.799], [0.287, 10.052, 2.74], [0.132, 6.69, 1.103], [9.932, 1.952, 4.623], [4.127, 2.402, 3.127], [9.868, 0.757, 1.661], [5.261, 3.608, 10.619], [7.0, 5.418, 8.202], [2.001, 1.072, 5.788]], "Ta": [[3.857, 2.179, 0.65], [5.639, 2.145, 4.324], [10.312, 3.322, 10.596], [6.387, 6.478, 3.703], [3.68, 8.768, 1.024], [0.751, 8.25, 2.268], [2.757, 5.19, 7.38], [0.701, 2.488, 5.315], [10.294, 0.307, 3.487], [0.407, 5.545, 4.68], [6.75, 7.465, 10.979], [9.352, 8.997, 8.901], [5.834, 10.898, 6.119], [4.474, 5.332, 10.781], [9.298, 0.332, 11.04], [6.413, 3.841, 7.382], [0.78, 10.844, 6.706], [9.57, 6.21, 1.806]]}}, "run_times": ["melt and quench on the learned potential PET-MAD-S 1.6, 6 runs (98 to 99 atoms): 5,166 to 6,455 s each on 4 vCPUs (Intel Xeon).", "r²SCAN+rVV10 relaxation in VASP, 6 runs (98 to 99 atoms): 537 to 20,572 s each on 16 vCPUs (AMD EPYC, Intel Xeon).", "r²SCAN response to a field in VASP, 4 runs (99 atoms): 1,926 to 4,136 s each on 16 vCPUs (AMD EPYC).", "r²SCAN+rVV10 force constants in VASP, 4 runs (99 atoms): 919 to 2,140 s each on 16 vCPUs (AMD EPYC, Intel Xeon).", "r²SCAN+rVV10 elastic constants in VASP, 6 runs (98 to 99 atoms): 1,177 to 3,956 s each on 16 vCPUs (AMD EPYC, Intel Xeon).", "HSE06 levels in VASP, 4 runs (99 atoms): 327 to 465 s each on 16 vCPUs (AMD EPYC).", "r²SCAN optical spectrum in VASP, 4 runs (99 atoms): 550 to 1,857 s each on 16 vCPUs (AMD EPYC, Intel Xeon)."]}